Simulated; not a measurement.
{"formula": "K3NpMo2O10", "space_group": "P-1", "property": "electronic permittivity and Born charges", "method": {"name": "HSE06 perturbation theory, with the ions held, on the structure from r²SCAN, in its magnetic order", "program": "dft", "known_error": "In our tests of HSE06 on 15 magnetic insulators, beside four in which it gave no value or didn't finish, the electronic permittivity was typically 6% from the measured one, and no crystal's mean error was much over 10%, except in two compounds of Eu, whose values were 20 and 51% too high."}, "notes": ["The indices and the reflectance, at normal incidence, hold well below the gap and above the vibrations, and the polarisability is by Clausius and Mossotti's relation. A single permittivity is a mean over directions, and the single index and the reflectance follow from the mean electronic permittivity. The principal indices are listed lowest first, and the birefringence is their spread.", "Tensors have x along a and y in the plane of a and b, and a Born tensor is that of the atom at its site's listed position, with a row for each direction of the field. An element's sites are numbered in the structure's order.", "The structure's stability wasn't tested in HSE06.", "The values leave out spin–orbit coupling.", "The remaining notes are on the crystal's structure and ground state.", "A partly filled 5f shell has several states in r²SCAN, and a calculation can end in one that is up to 0.1 eV per atom above the lowest, with another gap and another ranking of the magnetic orders.", "The ground state's moments on neptunium are the spins alone, without the orbital moments that spin–orbit coupling brings. The real moments on neptunium, and their order, may be quite different, or they may vanish.", "r²SCAN puts the filled 5f levels of neptunium too high and the empty ones too low, so the real gap may be much wider than r²SCAN's, as it was by 1.5 to 2 eV in our tests of three dioxides.", "With spin–orbit coupling a gap in r²SCAN is usually too narrow, so it needn't be nearer the real one than the gap without.", "r²SCAN can choose the wrong magnetic order, or give one to a crystal that really has none."], "caution": "The crystal's structure or ground state is in some doubt; see the notes after the results.", "structure": {"cell": {"a": 7.391, "b": 7.904, "c": 10.304, "alpha": 91.33, "beta": 94.51, "gamma": 109.4}, "sites": [["K", "2i", 0.212, 0.3409, 0.2311], ["K", "2i", 0.268, 0.6218, 0.5954], ["K", "2i", 0.2809, 0.1178, 0.9299], ["Np", "2i", 0.1421, 0.797, 0.2614], ["Mo", "2i", 0.2505, 0.6108, 0.938], ["Mo", "2i", 0.3026, 0.1284, 0.5738], ["O", "2i", 0.0864, 0.383, 0.9229], ["O", "2i", 0.0984, 0.5865, 0.3465], ["O", "2i", 0.1725, 0.1927, 0.6936], ["O", "2i", 0.165, 0.7572, 0.846], ["O", "2i", 0.167, 0.9219, 0.4888], ["O", "2i", 0.1727, 1.0008, 0.171], ["O", "2i", 0.3186, 0.6932, 0.104], ["O", "2i", 0.3664, 0.2993, 0.4643], ["O", "2i", 0.4615, 0.6143, 0.8717], ["O", "2i", 0.4855, 0.8951, 0.3479]], "relaxed_in": "r²SCAN", "starting_structure": "a calculated one from the Materials Project"}, "values": {"electronic_permittivity": 2.83, "refractive_index": 1.68, "principal_refractive_indices": [1.653, 1.686, 1.705], "birefringence": 0.052, "reflectance_below_the_gap": 0.065, "electronic_polarisability_Å3_per_formula_unit": 25.5, "electronic_permittivity_tensor": [[2.84, 0, -0.02], [0, 2.78, 0.08], [-0.02, 0.08, 2.85]], "born_charges_e": [{"site": "K1", "mean": 1.3, "tensor": [[1.4, -0.07, -0.02], [-0.26, 1.3, -0.1], [0.13, -0.18, 1.22]]}, {"site": "K2", "mean": 1.23, "tensor": [[1.08, 0.02, -0.09], [0.11, 1.32, -0.22], [-0.13, -0.07, 1.29]]}, {"site": "K3", "mean": 1.24, "tensor": [[1.1, 0.05, 0.07], [-0.02, 1.37, -0.08], [0.1, -0.08, 1.27]]}, {"site": "Np", "mean": 4.76, "tensor": [[4.43, 0.06, 0.39], [-0.4, 4.96, 0.25], [-0.44, -0.3, 4.89]]}, {"site": "Mo1", "mean": 3.83, "tensor": [[3.9, 0.15, -0.28], [0.45, 3.69, 0.05], [0.05, 0.46, 3.91]]}, {"site": "Mo2", "mean": 4.06, "tensor": [[4.47, -0.35, -0.31], [0.15, 3.74, 0.33], [0.18, 0.39, 3.96]]}, {"site": "O1", "mean": -1.81, "tensor": [[-1.43, -0.83, -0.19], [-0.86, -2.76, -0.67], [-0.21, -0.86, -1.25]]}, {"site": "O2", "mean": -1.52, "tensor": [[-0.85, 0.11, -0.13], [0.16, -2.38, 0.75], [-0.09, 0.66, -1.34]]}, {"site": "O3", "mean": -1.92, "tensor": [[-3.0, 0.51, 1.47], [0.47, -0.77, -0.52], [1.33, -0.42, -1.98]]}, {"site": "O4", "mean": -1.39, "tensor": [[-1.26, 0.56, -0.47], [0.61, -1.61, 0.67], [-0.54, 0.68, -1.29]]}, {"site": "O5", "mean": -1.75, "tensor": [[-1.0, -0.31, -0.19], [-0.3, -2.27, -1.37], [-0.24, -1.39, -1.97]]}, {"site": "O6", "mean": -1.55, "tensor": [[-0.84, 0.18, -0.1], [0.3, -2.4, 0.93], [-0.1, 1.03, -1.41]]}, {"site": "O7", "mean": -1.82, "tensor": [[-1.2, 0.06, 0.24], [-0.02, -0.95, -0.9], [0.42, -0.93, -3.3]]}, {"site": "O8", "mean": -1.4, "tensor": [[-0.79, -0.09, 0.14], [-0.11, -1.87, 0.97], [0.08, 1.02, -1.54]]}, {"site": "O9", "mean": -1.46, "tensor": [[-2.61, -0.08, 0.7], [-0.21, -0.7, 0.06], [0.68, 0.04, -1.05]]}, {"site": "O10", "mean": -1.82, "tensor": [[-3.4, 0.04, -1.23], [-0.06, -0.65, -0.13], [-1.21, -0.06, -1.41]]}]}, "ground_state": {"method": "r²SCAN", "program": "dft", "energy_above_hull_meV_per_atom": 0, "magnetic_order": "antiferromagnetic", "kind_of_order_is_decided_in_this_method": false}, "notes_on_the_results": {"notes": ["The remaining notes are on the crystal's structure and ground state.", "The magnetic order is undecided, since the lowest states are too close to rank with confidence."]}, "run_times": {"this_property": ["HSE06 single point (32 atoms, 8 k-points, spin-polarised): 28 min on 16 vCPUs (Intel Xeon).", "HSE06 DFPT permittivity and Born charges with their ground state (32 atoms, 8 k-points, spin-polarised): 56 min on 32 vCPUs (Intel Xeon).", "Together these used 37 vCPU-hours."]}}